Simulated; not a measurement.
{"formula": "KB3N2H12", "space_group": "Cmcm", "property": "point defect", "of": {"defect": "H vacancy", "site_is_one_of": [["H", "8f", 0, 0.1068, 0.1303], ["H", "8g", 0.1967, 0.1813, 0.25], ["H", "16h", 0.157, 0.4777, 0.1804], ["H", "16h", 0.195, 0.2956, 0.0779]]}, "method": {"name": "r²SCAN supercell at one k-point, searched from several starting structures in PBEsol, corrected for its size, and set against HSE06's band edges", "program": "VASP 6.6.1, with our DFT code for the band edges and the permittivity, and pydefect 0.10.1 for the correction"}, "notes": ["The remaining notes are on the crystal's structure and ground state.", "The gap in r²SCAN is typically 20 to 30% too narrow, by our tests."], "caution": "Some of these results are doubtful; see the notes after them.", "structure": {"cell": {"a": 5.132, "b": 7.313, "c": 19.092}, "sites": [["K", "4a", 0, 0, 0], ["B", "4c", 0, 0.273, 0.25], ["B", "8f", 0, 0.2678, 0.1132], ["N", "8f", 0, 0.3925, 0.1811], ["H", "8f", 0, 0.1068, 0.1303], ["H", "8g", 0.1967, 0.1813, 0.25], ["H", "16h", 0.157, 0.4777, 0.1804], ["H", "16h", 0.195, 0.2956, 0.0779]], "relaxed_in": "r²SCAN", "starting_structure": "a measured one from the Crystallography Open Database"}, "values": {"stable_charges": null, "transition_levels": null, "formation_energy_with_fermi_level_at_valence_band_top_eV": null, "formation_energy_with_fermi_level_in_mid_gap_eV": null}, "ground_state": {"method": "r²SCAN", "program": "our DFT code", "energy_above_hull_meV_per_atom": 67, "magnetic_order": "none"}, "notes_on_the_results": {"notes": ["The perfect crystal gains by a distortion that a defect or a carrier set off in another calculation, so it is probably unstable at 0 K, and these numbers are for the undistorted form.", "Charges from +3 to −1 were calculated, in a supercell of 144 atoms whose images lie 8.9 Å apart. There, at one mean-value k-point, away from Γ, VASP relaxed five defect structures with PBEsol, and then, with r²SCAN, the best at each charge that the defect held. A relaxation stops, often at its first step in the second functional, once it is predicted to gain under 4 meV more in the first or 8 meV in the second, and that gain is counted. One that runs out of steps may have up to 50 meV left. The size correction (after Kumagai and Oba) uses a static permittivity taken as 3 to 24 by axis. In our DFT code's perturbation theory with r²SCAN a polar vibration is imaginary, at 194i cm⁻¹, so the crystal has no static permittivity of its own, and that vibration is taken as real and very soft. Of the four sites that H has, only three were calculated.", "In our DFT code's perturbation theory with r²SCAN a polar vibration at Γ is imaginary, at 194i cm⁻¹, so the crystal would distort, unless zero-point motion or heat holds it. The numbers below are for its undistorted form, and may include some of that distortion's gain. Any correction for the cell's size uses a stand-in for its permittivity. So they are printed only as calculated, and, whatever is said below, none counts as a value.", "The band edges are HSE06's, by our DFT code, 6.7 eV apart. Aligned by the mean electrostatic potential, HSE06's valence-band top lies 0.60 eV below r²SCAN's, and its conduction-band bottom 0.31 eV above r²SCAN's, whose gap is 5.81 eV with the supercell's settings. Unless it is said below, a deep level stays put while those edges move, so its depth changes by that edge's shift.", "The defect's levels aren't settled, since at a charge of +3 and −1 a run didn't finish or didn't settle, and at a charge of +1 the whole cell rearranged.", "These further numbers aren't settled. A state at a charge of +1 isn't counted, since the whole cell rearranged. r²SCAN has only that state, and so no level. The formation energy in mid-gap is then −1.66 eV, under the conditions of growth that favour the defect most.", "The remaining notes are on the crystal's structure and ground state.", "Its volume ends 7% larger and its cell's a ends 9% longer than in the measured structure from which it began, which is beyond the usual error."], "on_the_method": {"known_error": "This sort of defect wasn't checked systematically, but donors' levels deeper than 0.1 eV were 0.4 eV from measured ones on average, and anion vacancies' 0.6 eV; formation energies were 0.5 eV off for Schottky and Frenkel pairs, nearly all in halides, and a like calculation of neutral oxygen vacancies was 0.8 eV off."}}, "run_times": {"this_property": ["Our DFT code, r²SCAN single point (36 atoms, 32 k-points): 6 s on 4 vCPUs (AMD EPYC).", "Our DFT code, HSE06 single point with band energies (36 atoms, 21 k-points, bands at 2 k-points): 46 s on 16 vCPUs (AMD EPYC).", "Our DFT code, r²SCAN single point with band energies (36 atoms, 60 k-points, bands at 4 k-points): 5 s on 16 vCPUs (AMD EPYC).", "Our DFT code, r²SCAN DFPT Γ-point phonons, permittivity and Born charges with their ground state (36 atoms, 32 k-points, further k-points of its own for the field's response): 48 s on 16 vCPUs (AMD EPYC).", "pydefect, finite-size charge corrections, 5 runs: 4 to 5 s each on 4 vCPUs (AMD EPYC), summing to 23 s.", "Its runs, timed or not, include those on the perfect crystal, and any on an element, but not those behind its hull of competing phases."]}}